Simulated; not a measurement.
{"formula": "CaRuO4", "space_group": "Pbcn", "property": "Mössbauer parameters", "of": {"nucleus": "99Ru"}, "method": {"name": "r²SCAN", "program": "dft", "known_error": "In our tests its isomer shifts missed 11 measured ones by 0.06 mm/s on average, of a range of 1.9."}, "notes": ["The parameters are for atoms at rest. Velocities are for the γ ray of 89.4 keV. The coupling is eQVzz, for the excited level's tabulated quadrupole moment Q of +231 mb (Stone, IAEA, INDC(NDS)-0833, 2021).", "The hyperfine field rests on the calculated magnetic order, leaves out its orbital and dipolar parts, which can be as large, and isn't given as a value. In our tests on two oxides, with parallel spins, it was 0.9 and 2.9 times the measured one.", "The isomer shift is against Ru metal, from the density at the nucleus by a straight line that is fitted to the measured shifts of 11 sites. Four of those are complex ions, which we calculated in salts of our own choice. We haven't compared this nucleus's calculated couplings with measured ones.", "The gradients are those of the magnetic state, whose order, uneven filling of the orbitals or slight distortion can give a site a gradient or an asymmetry that the structure's symmetry forbids.", "The gradient at Ru depends on how its open d shell is filled, which spin–orbit coupling, left out here, can change. In our tests on four salts of Fe with nearly degenerate d orbitals, the splittings were mostly 1.6 to 3 times too large.", "The remaining notes are on the crystal's structure and ground state.", "r²SCAN can choose the wrong magnetic order, or give one to a crystal that really has none."], "caution": "The crystal's structure or ground state is in some doubt; see the notes after the results.", "values": {"sites": {"Ru": {"isomer_shift_mm_per_s": 0.36, "quadrupole_coupling_mm_per_s": 0.64, "Vzz_1e21_V_per_m2": 8.24, "asymmetry": 0.48, "Vzz_axis": "along b", "contact_hyperfine_field_T": null}}}, "structure": {"cell": {"a": 5.239, "b": 12.071, "c": 4.989}, "sites": [["Ca", "4c", 0, 0.1454, 0.25], ["Ru", "4c", 0, 0.4151, 0.25], ["O", "8d", 0.2172, 0.4659, 0.514], ["O", "8d", 0.1938, 0.3124, 0.0898]], "relaxed_in": "r²SCAN", "starting_structure": "a calculated one from the Open Quantum Materials Database"}, "ground_state": {"method": "r²SCAN", "program": "dft", "energy_above_hull_meV_per_atom": 3, "magnetic_order": "antiferromagnetic"}, "notes_on_the_results": {"notes": ["At Ru the calculation gives a contact hyperfine field of size 31.9 T.", "By Löwdin's projections, Ru's d orbitals hold 5.91 electrons, and dxy + dx²−y² − (dxz + dyz)/2 − dz² is +0.09, with z along the axis of Vzz. These counts move charge from anions to cations, so they compare only between sites with like neighbours, and to about 0.03 electron. A positive imbalance makes Vzz more positive, but uneven p orbitals, which aren't counted, often outweigh it.", "The remaining notes are on the crystal's structure and ground state.", "Without a U, the gap in r²SCAN of a compound with moments on an open d shell can be several times too narrow.", "The ground state leaves out spin–orbit coupling, which is strong on Ru, and can change or remove the moments, and with them the order and any gap."]}, "run_times": {"this_property": ["r²SCAN single point with electric field gradients (24 atoms, 150 k-points, spin-polarised): 41 s on 16 vCPUs (AMD EPYC).", "r²SCAN single point (24 atoms, 150 k-points, spin-polarised): 50 s on 16 vCPUs (Intel Xeon).", "Together these used 24 vCPU-minutes."]}}